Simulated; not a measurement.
{"formula": "LaCuO2", "space_group": "R-3m", "property": "relaxed structure and ground state", "method": {"name": "LAK", "program": "VASP 6.6.1", "in_general": "The crystal is relaxed with density functional theory in VASP, a plane-wave PAW code, using LAK, a meta-GGA functional, with spin. DFT starts from a learned potential's guess (PET-MAD or PET-OMat) where that lies near the starting structure, and from the starting structure too where the guess goes far. A few collinear magnetic orders are tried wherever a moment survives, and the relaxation keeps the starting symmetry unless such an order lowers it. All this is at 0 K, for perfectly ordered crystals, without zero-point energy, spin–orbit coupling, a Hubbard U or long-range dispersion forces. VASP gives the energies, forces and stresses, and our own optimiser moves the atoms and the cell, with the stress corrected for the finite cutoff."}, "structure": {"cell": {"a": 3.882, "c": 17.182}, "sites": [["La", "3a", 0, 0, 0], ["Cu", "3b", 0, 0, 0.5], ["O", "6c", 0, 0, 0.3939]], "relaxed_in": "LAK", "starting_structure": "a measured one from the Crystallography Open Database", "before_relaxation": {"space_group": "R-3m", "cell": {"a": 3.83, "c": 17.1}, "sites": [["La", "3a", 0, 0, 0], ["Cu", "3b", 0, 0, 0.5], ["O", "6c", 0, 0, 0.392]]}}, "values": {"volume_Å3_per_atom": 18.69, "density_g_per_cm3": 5.21, "formation_energy_eV_per_atom": -2.59, "band_gap_eV": 2.89, "least_direct_gap_eV": 2.91, "magnetic_order": "none"}, "measured": ["Measured at an unlisted temperature: a = 3.830 Å and c = 17.100 Å (Haas and Kordes, Zeitschrift für Kristallographie 129, 259, 1969; COD 9008169). The relaxed volume is 3.2% larger. In the measured cell, the relaxed fractional coordinates put every atom within 0.04 Å of its measured place."], "notes_on_the_results": {"notes": ["Relaxed LaCuO₂: space group R-3m, 4 atoms in the primitive cell, 18.69 Å³ per atom, 5.21 g/cm³", "Neighbours: La has 6 O at 2.47 Å. Cu has 2 O at 1.82 Å (180° apart). O has 1 Cu at 1.82 Å and 3 La at 2.47 Å. The shortest La–Cu distance is 3.64 Å, La–La 3.88 Å and Cu–Cu 3.88 Å.", "Formation energy: −2.590 eV per atom, from double hcp La (space group P6_3/mmc, antiferromagnetic in LAK, unlike the real metal), fcc Cu (space group Fm-3m) and O₂ molecules.", "Magnetism: no moments survive from a start with parallel spins.", "Band gap (LAK): 2.89 eV, indirect, from the zone-boundary point k = (0, 0, 1.5) to the zone-boundary point k = (0.5, 0, 0.5). The least direct gap is 2.91 eV, at the zone-boundary point k = (0.5, 0, 0.5). Here k is in the reciprocal axes of the conventional cell."]}, "run_times": {"this_calculation": ["VASP, LAK single point, 2 runs (4 atoms): 51 s (108 k-points, spin-polarised, light settings) and 55 s (256 k-points) on 4 vCPUs (AMD EPYC).", "The learned potential PET-OMat, finite-difference Hessian to precondition DFT's relaxation (4 atoms): 5 s on 4 vCPUs (AMD EPYC).", "VASP, LAK relaxation (4 atoms, 108 k-points, 4 steps): 1.8 min on 4 vCPUs (AMD EPYC).", "VASP, LAK single point with band energies (4 atoms, 196 k-points, bands at 114 k-points): 2.4 min on 4 vCPUs (AMD EPYC).", "Together these used 24 vCPU-minutes."]}}